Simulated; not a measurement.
{"material": "amorphous Fe₅₇B₂₀P₁₃Co₁₀", "nominal_atomic_percent": {"B": 20.0, "Co": 10.0, "Fe": 57.0, "P": 13.0}, "how_its_cells_were_made": "The learned potential PET-OMat-S 1.0 cooled 4 melts of about 100 atoms (starting temperature 2500 to 2700 K) at 68 to 74 K/ps, with its pressure corrected to DFT's, to 45% of their starting temperature, and then to 300 K in a few ps. VASP, in r²SCAN at one k-point, with collinear spin from a ferromagnetic start, then relaxed each glass's atoms and volume at 0 K. So fast a quench leaves more disorder than a real glass has, and the composition may really crystallise or unmix.", "cell": "Number 2 of 4. One cell's values scatter about the glass's.", "atoms_in_the_cell": {"B": 21, "Co": 10, "Fe": 58, "P": 13}, "structure": {"method": "A learned potential's quench, relaxed in r²SCAN by VASP.", "cubic_cell_side_angstrom": 10.188, "positions_angstrom": {"B": [[9.55, 9.68, 8.97], [7.68, 4.25, 9.16], [4.86, 5.51, 7.7], [5.55, 3.97, 0.89], [2.51, 6.48, 3.25], [9.71, 5.03, 5.55], [9.44, 2.46, 3.76], [6.52, 7.49, 9.39], [2.07, 8.18, 0.69], [5.01, 5.58, 1.24], [2.98, 3.06, 3.95], [2.5, 3.84, 0.95], [7.52, 0.16, 1.16], [8.45, 2.92, 2.26], [4.15, 2.84, 6.9], [3.8, 5.85, 9.11], [7.96, 7.61, 5.83], [3.74, 9.36, 9.3], [6.59, 4.14, 5.14], [4.95, 7.03, 8.6], [2.99, 3.46, 5.7]], "Co": [[3.35, 7.35, 5.0], [4.6, 6.58, 2.95], [6.47, 7.02, 1.28], [9.31, 9.15, 5.6], [1.0, 3.41, 4.94], [4.16, 2.37, 0.63], [0.61, 0.85, 3.99], [4.08, 3.8, 8.65], [6.53, 6.77, 7.34], [7.77, 5.7, 5.33]], "Fe": [[5.5, 8.98, 8.26], [7.67, 9.2, 9.74], [2.9, 5.3, 6.87], [4.11, 3.98, 2.36], [8.92, 0.96, 2.31], [4.34, 7.69, 0.29], [7.66, 4.34, 1.07], [8.32, 6.39, 9.83], [0.58, 9.15, 7.38], [0.03, 3.11, 1.44], [8.24, 0.87, 4.81], [9.78, 4.14, 9.36], [8.59, 5.25, 7.53], [2.79, 6.02, 1.11], [2.07, 2.95, 7.4], [6.76, 7.65, 3.88], [8.51, 3.31, 5.56], [6.77, 9.35, 5.78], [9.93, 6.92, 6.37], [4.46, 9.43, 4.32], [0.67, 7.0, 2.24], [5.95, 5.39, 9.56], [3.28, 9.24, 7.1], [3.39, 5.01, 4.44], [6.26, 4.95, 3.18], [4.03, 1.2, 8.55], [0.01, 8.14, 10.11], [9.19, 7.12, 4.06], [6.69, 10.1, 2.99], [1.97, 4.87, 9.25], [2.11, 2.11, 2.26], [0.04, 1.45, 8.61], [1.31, 8.49, 4.43], [3.18, 0.12, 1.0], [6.34, 4.13, 7.22], [2.43, 7.44, 8.91], [5.3, 5.77, 5.5], [8.29, 0.26, 7.48], [2.84, 1.36, 5.36], [9.27, 4.58, 3.43], [1.64, 9.85, 9.46], [4.42, 1.54, 3.01], [6.47, 2.1, 1.6], [8.19, 2.63, 7.87], [1.13, 5.99, 4.72], [2.06, 2.36, 9.76], [0.08, 1.4, 6.18], [8.36, 1.81, 0.02], [5.49, 0.06, 0.46], [8.51, 8.53, 1.72], [2.97, 8.28, 2.52], [8.5, 8.04, 7.9], [1.62, 4.49, 2.83], [4.89, 3.09, 4.98], [0.88, 9.51, 1.84], [6.13, 2.86, 9.44], [7.11, 2.68, 3.75], [5.94, 1.72, 6.85]], "P": [[5.22, 8.63, 2.2], [0.18, 6.42, 8.56], [10.17, 3.55, 7.12], [6.55, 0.78, 8.77], [9.49, 9.34, 3.48], [5.05, 8.03, 6.16], [2.57, 0.09, 3.37], [5.79, 0.99, 4.76], [1.94, 0.78, 7.45], [0.58, 5.2, 0.9], [0.42, 1.1, 0.66], [1.91, 7.41, 6.59], [8.25, 6.28, 2.2]]}}, "density": {"method": "The volume that VASP's r²SCAN gave after the learned potential's quench.", "known_error": "Against 31 measured amorphous metals it was 3% high on average, and its root-mean-square error in a change was 9%.", "g_per_cm3": 7.0}}